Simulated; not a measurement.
{"formula": "Sr6Bi2PN", "space_group": "P2_1/c", "property": "electric field gradients and quadrupole couplings", "method": {"name": "r²SCAN+rVV10", "program": "dft", "known_error": "In our tests on 74 crystals, 83 quadrupole couplings of various elements lay typically 10% from the measured ones, and within 25% four times in five, though small ones can be far off."}, "notes": ["The gradients are for atoms at rest. Vzz is the tensor's principal value of largest size. A coupling is the size of eQVzz/h, for the isotope's tabulated quadrupole moment Q (Stone, IAEA, INDC(NDS)-0833, 2021, and for Bi arXiv:2503.19488). A site's number counts its element's sites in the structure's order. The gradients are calculated with harder PAW data than usual, which can change the gradients at elements other than Bi by about a tenth.", "Spin–orbit coupling is left out, which can move the gradients at and beside Bi. In our tests it moved some heavy elements' by next to nothing, and Bi's in Bi₂Se₃ by over half.", "The remaining notes are on the crystal's structure and ground state.", "Without spin–orbit coupling, the gap in r²SCAN+rVV10 of a compound of Pb, Bi or Po can be far wider than the real one, as it is in PbTe and Bi₂Te₃.", "With spin–orbit coupling a gap in r²SCAN+rVV10 is usually too narrow, so it needn't be nearer the real one than the gap without."], "caution": "Some of these results are doubtful; see the notes after them.", "values": {"sites": {"Sr1": {"Vzz_1e21_V_per_m2": -16.8, "asymmetry": 0.14, "isotope": "87Sr", "quadrupole_coupling_size_MHz": 124, "highest_NQR_line_MHz": 20.6}, "Sr2": {"Vzz_1e21_V_per_m2": -15.8, "asymmetry": 0.05, "isotope": "87Sr", "quadrupole_coupling_size_MHz": 116, "highest_NQR_line_MHz": 19.4}, "Sr3": {"Vzz_1e21_V_per_m2": -15.7, "asymmetry": 0.03, "isotope": "87Sr", "quadrupole_coupling_size_MHz": 116, "highest_NQR_line_MHz": 19.3}, "Bi": {"Vzz_1e21_V_per_m2": 11.9, "asymmetry": 0.77, "Vzz_axis": "at 86° to its shortest bond (to Sr)", "isotope": "209Bi", "quadrupole_coupling_size_MHz": 121, "highest_NQR_line_MHz": 19.2}, "P": {"Vzz_1e21_V_per_m2": 0.46, "asymmetry": 0.92}, "N": {"Vzz_1e21_V_per_m2": -0.27, "asymmetry": 0.88, "isotope": "14N", "quadrupole_coupling_size_MHz": 0.133, "highest_NQR_line_MHz": 0.128}}}, "structure": {"cell": {"a": 7.683, "b": 7.71, "c": 13.352, "beta": 125.06}, "sites": [["Sr", "4e", 0.2099, 0.0097, 0.2639], ["Sr", "4e", 0.2535, 0.6971, 0.0289], ["Sr", "4e", 0.3319, 0.2235, 0.0277], ["Bi", "4e", 0.2552, 0.0298, 0.7502], ["P", "2a", 0, 0, 0], ["N", "2d", 0.5, 0, 0.5]], "relaxed_in": "r²SCAN+rVV10", "starting_structure": "a calculated one from the Alexandria database"}, "ground_state": {"method": "r²SCAN+rVV10", "program": "dft", "energy_above_hull_meV_per_atom": 36, "magnetic_order": "none"}, "notes_on_the_results": {"notes": ["By Löwdin's projections, Bi's p orbital along the axis of Vzz holds 1.29 electrons, and the two across it 1.32 each on average. These counts move charge from anions to cations, so they compare only between sites with like neighbours, and to about 0.03 electron. In our tests an imbalance of under 0.2 electron followed the gradient poorly.", "Where the asymmetry is near 1, Vzz's sign and axis say little."]}, "run_times": {"this_property": ["r²SCAN+rVV10 single point with electric field gradients (20 atoms, 75 k-points, 800 eV cutoff): 48 s on 16 vCPUs (AMD EPYC).", "r²SCAN+rVV10 single point (20 atoms, 75 k-points): 26 s on 16 vCPUs (AMD EPYC).", "Together these used 20 vCPU-minutes."]}}